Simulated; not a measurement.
{"material": "amorphous Sr₀.₆Mg₀.₄O₁ on 4H-SiC", "family": "amorphous insulators on GaN and silicon carbide", "design": {"channel": "4H-SiC", "host": "Sr", "guest": "Mg", "share": 0.4, "nitrogen": 0}, "what": "one periodic stack of amorphous Sr₀.₆Mg₀.₄O₁ and 4H-SiC(0001), with two interfaces", "formula": "Mg21Sr31C120H24O64Si120", "method": "Quenched from the melt with the learned potential PET-MAD, and partly relaxed in r²SCAN with the channel's inner planes held. The barriers use this stack's line-up, HSE06 edges for the channel, and dielectric-dependent PBE0 edges for the vibrating glass. The channel is two mirrored halves, whose backs are capped with hydrogen and face each other across a gap.", "check_against_measurements": {"summary": "Barriers for holes were compared with 18 photoemission values from three groups, mostly of simple oxides on GaN. A change of insulator within one group's values was 0.63 eV off, against 1.03 eV for predicting no change, but among the metal oxides alone it was hardly better than predicting no change. Barriers for electrons failed the same check (1.6 eV off, no better than no change), and oxynitrides, the interface's own dipole and the other properties are unchecked.", "properties": {"barrier for holes": {"bar": "missed, with an error in a change of 0.63 eV, where 0.5 was allowed and predicting no change gives 1.03", "least_change_taken_as_resolved": "0.65 eV"}}, "failed": {"barrier for electrons": "an error in a change of 1.63 eV, against a bar of 0.50 and 1.60 for predicting no change"}}, "known_limit": "Against 12 measured cases on GaN and SiC, ten of this method's conduction edges were within about 0.8 eV, as often high as low. MgO's was about 3 eV too low, and that of an oxide of Al and Ti 1.5 eV too high. So a change in the barrier for electrons between insulators was no better than predicting none.", "caveats": ["By our own rule, a cell is partly crystallised if its cations' strongest Bragg peak is over half a perfect crystal's. Glassy ones have 0.15 to 0.4 of it, and some lie between.", "The hybrid's gaps of these glasses can miss those of real films by about 2 eV either way. Silica's is 9.9 eV against a measured 8.9 (Afanas'ev and Stesmans, 2000), and MgO's barriers on GaN are 2.3 eV for holes and 0.1 for electrons, against a measured 1.2 and 2.8 (Supardan and colleagues, 2019)."], "quench_ps": 13.8, "partly_crystallised": false, "strongest_bragg_peak_of_the_cations": 0.17, "barriers_ev": {"electrons": -1.941, "holes": 3.734}, "r2scan_gap_at_one_k_point_ev": 0.324, "largest_force_left_ev_angstrom": 0.178, "structure_from_learned_potential": {"lattice_angstrom": [[9.228, 5.328, 0.0], [-9.228, 5.328, 0.0], [0.0, 0.0, 50.264]], "sites_fractional": [["Si", 0.0005, 0.5007, 0.5465], ["Si", 0.1692, 0.84, 0.5452], ["Si", 0.0012, 0.0012, 0.5468], ["Si", 0.1662, 0.3341, 0.5449], ["Si", 0.3354, 0.6723, 0.5439], ["Si", 0.3378, 0.1725, 0.5459], ["Si", 0.5003, 0.506, 0.5443], ["Si", 0.6699, 0.8355, 0.5465], ["Si", 0.5005, 0.0012, 0.5462], ["Si", 0.6685, 0.3373, 0.5444], ["Si", 0.8343, 0.6667, 0.5464], ["Si", 0.8351, 0.1678, 0.5445], ["C", 0.1662, 0.6695, 0.5329], ["C", 0.3371, 0.0052, 0.5328], ["C", 0.168, 0.1674, 0.5333], ["C", 0.3319, 0.5022, 0.5322], ["C", 0.5038, 0.8373, 0.5327], ["C", 0.5021, 0.3382, 0.5324], ["C", 0.669, 0.6696, 0.5329], ["C", 0.8357, 0.0011, 0.533], ["C", 0.6672, 0.1683, 0.5329], ["C", 0.8356, 0.5017, 0.5327], ["C", 0.9999, 0.8355, 0.5333], ["C", 0.0009, 0.3354, 0.5325], ["Si", 0.166, 0.6669, 0.4954], ["Si", 0.3341, 0.001, 0.4954], ["Si", 0.1665, 0.1662, 0.4955], ["Si", 0.3328, 0.5001, 0.4949], ["Si", 0.501, 0.8344, 0.4953], ["Si", 0.5002, 0.334, 0.4951], ["Si", 0.6674, 0.6674, 0.4954], ["Si", 0.8338, 0.9997, 0.4955], ["Si", 0.6664, 0.1666, 0.4953], ["Si", 0.8339, 0.5005, 0.4953], ["Si", 0.9996, 0.8338, 0.4956], ["Si", 0.0001, 0.3339, 0.4952], ["C", 0.1667, 0.5, 0.4827], ["C", 0.3333, 0.8333, 0.4827], ["C", 0.1667, 1.0, 0.4827], ["C", 0.3333, 0.3333, 0.4827], ["C", 0.5, 0.6667, 0.4827], ["C", 0.5, 0.1667, 0.4827], ["C", 0.6667, 0.5, 0.4827], ["C", 0.8333, 0.8333, 0.4827], ["C", 0.6667, 1.0, 0.4827], ["C", 0.8333, 0.3333, 0.4827], ["C", 0.0, 0.6667, 0.4827], ["C", 0.0, 0.1667, 0.4827], ["Si", 0.1667, 0.5, 0.445], ["Si", 0.3333, 0.8333, 0.445], ["Si", 0.1667, 1.0, 0.445], ["Si", 0.3333, 0.3333, 0.445], ["Si", 0.5, 0.6667, 0.445], ["Si", 0.5, 0.1667, 0.445], ["Si", 0.6667, 0.5, 0.445], ["Si", 0.8333, 0.8333, 0.445], ["Si", 0.6667, 1.0, 0.445], ["Si", 0.8333, 0.3333, 0.445], ["Si", 0.0, 0.6667, 0.445], ["Si", 0.0, 0.1667, 0.445], ["C", 0.1667, 0.6667, 0.4325], ["C", 0.3333, 0.0, 0.4325], ["C", 0.1667, 0.1667, 0.4325], ["C", 0.3333, 0.5, 0.4325], ["C", 0.5, 0.8333, 0.4325], ["C", 0.5, 0.3333, 0.4325], ["C", 0.6667, 0.6667, 0.4325], ["C", 0.8333, 0.0, 0.4325], ["C", 0.6667, 0.1667, 0.4325], ["C", 0.8333, 0.5, 0.4325], ["C", 0.0, 0.8333, 0.4325], ["C", 0.0, 0.3333, 0.4325], ["Si", 0.1667, 0.6667, 0.3949], ["Si", 0.3333, 0.0, 0.3949], ["Si", 0.1667, 0.1667, 0.3949], ["Si", 0.3333, 0.5, 0.3949], ["Si", 0.5, 0.8333, 0.3949], ["Si", 0.5, 0.3333, 0.3949], ["Si", 0.6667, 0.6667, 0.3949], ["Si", 0.8333, 0.0, 0.3949], ["Si", 0.6667, 0.1667, 0.3949], ["Si", 0.8333, 0.5, 0.3949], ["Si", 0.0, 0.8333, 0.3949], ["Si", 0.0, 0.3333, 0.3949], ["C", 1.0, 0.5, 0.3825], ["C", 0.1667, 0.8333, 0.3825], ["C", 0.0, 0.0, 0.3825], ["C", 0.1667, 0.3333, 0.3825], ["C", 0.3333, 0.6667, 0.3825], ["C", 0.3333, 0.1667, 0.3825], ["C", 0.5, 0.5, 0.3825], ["C", 0.6667, 0.8333, 0.3825], ["C", 0.5, 1.0, 0.3825], ["C", 0.6667, 0.3333, 0.3825], ["C", 0.8333, 0.6667, 0.3825], ["C", 0.8333, 0.1667, 0.3825], ["Si", 1.0, 0.5, 0.3448], ["Si", 0.1667, 0.8333, 0.3448], ["Si", 0.0, 0.0, 0.3448], ["Si", 0.1667, 0.3333, 0.3448], ["Si", 0.3333, 0.6667, 0.3448], ["Si", 0.3333, 0.1667, 0.3448], ["Si", 0.5, 0.5, 0.3448], ["Si", 0.6667, 0.8333, 0.3448], ["Si", 0.5, 1.0, 0.3448], ["Si", 0.6667, 0.3333, 0.3448], ["Si", 0.8333, 0.6667, 0.3448], ["Si", 0.8333, 0.1667, 0.3448], ["C", 0.1667, 0.6667, 0.3323], ["C", 0.3333, 0.0, 0.3323], ["C", 0.1667, 0.1667, 0.3323], ["C", 0.3333, 0.5, 0.3323], ["C", 0.5, 0.8333, 0.3323], ["C", 0.5, 0.3333, 0.3323], ["C", 0.6667, 0.6667, 0.3323], ["C", 0.8333, 0.0, 0.3323], ["C", 0.6667, 0.1667, 0.3323], ["C", 0.8333, 0.5, 0.3323], ["C", 0.0, 0.8333, 0.3323], ["C", 0.0, 0.3333, 0.3323], ["H", 0.1667, 0.6667, 0.311], ["H", 0.3333, 0.0, 0.311], ["H", 0.1667, 0.1667, 0.311], ["H", 0.3333, 0.5, 0.311], ["H", 0.5, 0.8333, 0.311], ["H", 0.5, 0.3333, 0.311], ["H", 0.6667, 0.6667, 0.311], ["H", 0.8333, 0.0, 0.311], ["H", 0.6667, 0.1667, 0.311], ["H", 0.8333, 0.5, 0.311], ["H", 0.0, 0.8333, 0.311], ["H", 0.0, 0.3333, 0.311], ["Si", 0.0028, 0.5032, 0.9992], ["Si", 0.1669, 0.8339, 0.9999], ["Si", 0.0017, 0.0024, 0.9997], ["Si", 0.1728, 0.3364, 0.9991], ["Si", 0.331, 0.6661, 0.0005], ["Si", 0.3353, 0.1665, 0.0006], ["Si", 0.5043, 0.5035, 0.0011], ["Si", 0.6683, 0.8353, 0.0004], ["Si", 0.5015, 0.9996, 0.9978], ["Si", 0.6662, 0.3318, 0.9981], ["Si", 0.8358, 0.6711, 0.9999], ["Si", 0.8419, 0.1761, 0.9977], ["C", 0.1667, 0.6685, 0.0129], ["C", 0.3364, 0.0006, 0.0122], ["C", 0.1683, 0.1677, 0.0124], ["C", 0.3359, 0.5015, 0.0131], ["C", 0.501, 0.8344, 0.0121], ["C", 0.5016, 0.334, 0.0124], ["C", 0.6696, 0.6701, 0.0132], ["C", 0.8352, 0.0041, 0.0116], ["C", 0.6694, 0.1671, 0.0111], ["C", 0.833, 0.5009, 0.0116], ["C", 0.0014, 0.8361, 0.0129], ["C", 0.006, 0.3375, 0.012], ["Si", 0.1664, 0.6668, 0.05], ["Si", 0.3342, 0.0, 0.0498], ["Si", 0.1667, 0.1668, 0.0499], ["Si", 0.3333, 0.5, 0.0502], ["Si", 0.5002, 0.8339, 0.0498], ["Si", 0.5005, 0.3332, 0.0499], ["Si", 0.6672, 0.6674, 0.0503], ["Si", 0.8336, 0.0011, 0.0496], ["Si", 0.6672, 0.1667, 0.0491], ["Si", 0.8331, 0.4998, 0.0494], ["Si", 0.0003, 0.8338, 0.05], ["Si", 0.001, 0.334, 0.0495], ["C", 0.1667, 0.5, 0.0625], ["C", 0.3333, 0.8333, 0.0625], ["C", 0.1667, 1.0, 0.0625], ["C", 0.3333, 0.3333, 0.0625], ["C", 0.5, 0.6667, 0.0625], ["C", 0.5, 0.1667, 0.0625], ["C", 0.6667, 0.5, 0.0625], ["C", 0.8333, 0.8333, 0.0625], ["C", 0.6667, 1.0, 0.0625], ["C", 0.8333, 0.3333, 0.0625], ["C", 0.0, 0.6667, 0.0625], ["C", 0.0, 0.1667, 0.0625], ["Si", 0.1667, 0.5, 0.1002], ["Si", 0.3333, 0.8333, 0.1002], ["Si", 0.1667, 1.0, 0.1002], ["Si", 0.3333, 0.3333, 0.1002], ["Si", 0.5, 0.6667, 0.1002], ["Si", 0.5, 0.1667, 0.1002], ["Si", 0.6667, 0.5, 0.1002], ["Si", 0.8333, 0.8333, 0.1002], ["Si", 0.6667, 1.0, 0.1002], ["Si", 0.8333, 0.3333, 0.1002], ["Si", 0.0, 0.6667, 0.1002], ["Si", 0.0, 0.1667, 0.1002], ["C", 0.1667, 0.6667, 0.1127], ["C", 0.3333, 0.0, 0.1127], ["C", 0.1667, 0.1667, 0.1127], ["C", 0.3333, 0.5, 0.1127], ["C", 0.5, 0.8333, 0.1127], ["C", 0.5, 0.3333, 0.1127], ["C", 0.6667, 0.6667, 0.1127], ["C", 0.8333, 0.0, 0.1127], ["C", 0.6667, 0.1667, 0.1127], ["C", 0.8333, 0.5, 0.1127], ["C", 0.0, 0.8333, 0.1127], ["C", 0.0, 0.3333, 0.1127], ["Si", 0.1667, 0.6667, 0.1503], ["Si", 0.3333, 0.0, 0.1503], ["Si", 0.1667, 0.1667, 0.1503], ["Si", 0.3333, 0.5, 0.1503], ["Si", 0.5, 0.8333, 0.1503], ["Si", 0.5, 0.3333, 0.1503], ["Si", 0.6667, 0.6667, 0.1503], ["Si", 0.8333, 0.0, 0.1503], ["Si", 0.6667, 0.1667, 0.1503], ["Si", 0.8333, 0.5, 0.1503], ["Si", 0.0, 0.8333, 0.1503], ["Si", 0.0, 0.3333, 0.1503], ["C", 1.0, 0.5, 0.1627], ["C", 0.1667, 0.8333, 0.1627], ["C", 0.0, 0.0, 0.1627], ["C", 0.1667, 0.3333, 0.1627], ["C", 0.3333, 0.6667, 0.1627], ["C", 0.3333, 0.1667, 0.1627], ["C", 0.5, 0.5, 0.1627], ["C", 0.6667, 0.8333, 0.1627], ["C", 0.5, 1.0, 0.1627], ["C", 0.6667, 0.3333, 0.1627], ["C", 0.8333, 0.6667, 0.1627], ["C", 0.8333, 0.1667, 0.1627], ["Si", 1.0, 0.5, 0.2004], ["Si", 0.1667, 0.8333, 0.2004], ["Si", 0.0, 0.0, 0.2004], ["Si", 0.1667, 0.3333, 0.2004], ["Si", 0.3333, 0.6667, 0.2004], ["Si", 0.3333, 0.1667, 0.2004], ["Si", 0.5, 0.5, 0.2004], ["Si", 0.6667, 0.8333, 0.2004], ["Si", 0.5, 1.0, 0.2004], ["Si", 0.6667, 0.3333, 0.2004], ["Si", 0.8333, 0.6667, 0.2004], ["Si", 0.8333, 0.1667, 0.2004], ["C", 0.1667, 0.6667, 0.2129], ["C", 0.3333, 0.0, 0.2129], ["C", 0.1667, 0.1667, 0.2129], ["C", 0.3333, 0.5, 0.2129], ["C", 0.5, 0.8333, 0.2129], ["C", 0.5, 0.3333, 0.2129], ["C", 0.6667, 0.6667, 0.2129], ["C", 0.8333, 0.0, 0.2129], ["C", 0.6667, 0.1667, 0.2129], ["C", 0.8333, 0.5, 0.2129], ["C", 0.0, 0.8333, 0.2129], ["C", 0.0, 0.3333, 0.2129], ["H", 0.1667, 0.6667, 0.2342], ["H", 0.3333, 0.0, 0.2342], ["H", 0.1667, 0.1667, 0.2342], ["H", 0.3333, 0.5, 0.2342], ["H", 0.5, 0.8333, 0.2342], ["H", 0.5, 0.3333, 0.2342], ["H", 0.6667, 0.6667, 0.2342], ["H", 0.8333, 0.0, 0.2342], ["H", 0.6667, 0.1667, 0.2342], ["H", 0.8333, 0.5, 0.2342], ["H", 0.0, 0.8333, 0.2342], ["H", 0.0, 0.3333, 0.2342], ["Mg", 0.9969, 0.1766, 0.5958], ["Sr", 0.9946, 0.3655, 0.7153], ["Sr", 0.1962, 0.7157, 0.7953], ["O", 0.9124, 0.4845, 0.6756], ["Mg", 0.2715, 0.0224, 0.7709], ["O", 0.5354, 0.1271, 0.6965], ["Sr", 0.2482, 0.3661, 0.79], ["Mg", 0.2425, 0.4301, 0.8496], ["Mg", 0.0307, 0.6996, 0.6716], ["Sr", 0.3406, 0.511, 0.7277], ["O", 0.0012, 0.9989, 0.9668], ["O", 0.2235, 0.4097, 0.6838], ["Sr", 0.8267, 0.8069, 0.6118], ["O", 0.6981, 0.2051, 0.8074], ["O", 0.7241, 0.9626, 0.8433], ["O", 0.0382, 0.6063, 0.9112], ["Sr", 0.0857, 0.4244, 0.649], ["O", 0.5508, 0.9013, 0.7849], ["O", 0.3188, 0.9871, 0.8081], ["O", 0.3281, 0.6618, 0.9685], ["O", 0.0824, 0.9622, 0.8558], ["O", 0.6758, 0.8355, 0.5787], ["O", 0.3511, 0.1887, 0.5784], ["O", 0.2274, 0.99, 0.9148], ["Sr", 0.1574, 0.17, 0.6709], ["O", 0.1959, 0.8477, 0.7489], ["Mg", 0.9271, 0.8205, 0.7777], ["O", 0.4827, 0.162, 0.7623], ["Sr", 0.7188, 0.4028, 0.78], ["O", 0.1377, 0.3066, 0.7479], ["O", 0.999, 0.4986, 0.5789], ["O", 0.6033, 0.5053, 0.6974], ["O", 0.1917, 0.3385, 0.9667], ["Sr", 0.6368, 0.0583, 0.7303], ["Mg", 0.1287, 0.8797, 0.7156], ["O", 0.0167, 0.749, 0.6348], ["Mg", 0.002, 0.6254, 0.7452], ["O", 0.1733, 0.3343, 0.886], ["Sr", 0.2003, 0.0218, 0.61], ["O", 0.1653, 0.8403, 0.9679], ["Sr", 0.6136, 0.1043, 0.8526], ["Mg", 0.3029, 0.7728, 0.7239], ["O", 0.3369, 0.1278, 0.6512], ["Mg", 0.381, 0.4841, 0.8971], ["O", 0.5941, 0.4608, 0.6274], ["O", 0.9339, 0.7307, 0.7081], ["O", 0.0087, 0.1678, 0.6343], ["Mg", 0.321, 0.5026, 0.5925], ["O", 0.6679, 0.8282, 0.967], ["O", 0.8318, 0.8788, 0.9106], ["Mg", 0.3454, 0.017, 0.6804], ["Mg", 0.3609, 0.3426, 0.9512], ["Mg", 0.1663, 0.0005, 0.9506], ["O", 0.5083, 0.0034, 0.5789], ["Mg", 0.5799, 0.7704, 0.7612], ["Sr", 0.5154, 0.8306, 0.6093], ["Sr", 0.0191, 0.0719, 0.7382], ["O", 0.34, 0.6753, 0.5763], ["O", 0.7203, 0.2169, 0.6295], ["O", 0.8604, 0.1925, 0.9656], ["O", 0.8333, 0.6592, 0.5784], ["O", 0.2473, 0.5507, 0.8183], ["Mg", 0.4899, 0.6624, 0.9526], ["O", 0.8198, 0.4306, 0.7358], ["Mg", 0.5129, 0.06, 0.7924], ["Sr", 0.9671, 0.0939, 0.8669], ["O", 0.2223, 0.0818, 0.7094], ["Sr", 0.5075, 0.6923, 0.8195], ["O", 0.003, 0.0091, 0.5799], ["Sr", 0.8315, 0.5141, 0.9399], ["O", 0.8349, 0.6846, 0.9676], ["O", 0.3317, 0.1652, 0.9675], ["O", 0.1877, 0.2367, 0.8324], ["Sr", 0.1657, 0.6874, 0.6048], ["O", 0.4308, 0.6587, 0.9169], ["O", 0.9389, 0.6479, 0.7811], ["O", 0.5016, 0.79, 0.7257], ["O", 0.6663, 0.8154, 0.6511], ["O", 0.1627, 0.333, 0.5777], ["O", 0.0056, 0.5084, 0.9672], ["Sr", 0.015, 0.7996, 0.8918], ["Sr", 0.7749, 0.0719, 0.6581], ["Sr", 0.8283, 0.4977, 0.6121], ["O", 0.5081, 0.5098, 0.9686], ["Sr", 0.8042, 0.0522, 0.7993], ["O", 0.6557, 0.3238, 0.9659], ["Mg", 0.7945, 0.5203, 0.7036], ["O", 0.1789, 0.8568, 0.577], ["O", 0.5918, 0.0468, 0.8976], ["Sr", 0.4934, 0.1608, 0.9325], ["Sr", 0.2679, 0.7705, 0.9327], ["O", 0.6635, 0.3343, 0.5774], ["O", 0.5, 0.9931, 0.9651], ["Sr", 0.6075, 0.8041, 0.8852], ["O", 0.2254, 0.8159, 0.6903], ["Mg", 0.8393, 0.8417, 0.9488], ["Mg", 0.5118, 0.3617, 0.5942], ["Sr", 0.0729, 0.3986, 0.934], ["Sr", 0.4807, 0.5543, 0.6564], ["O", 0.487, 0.5057, 0.5767], ["Mg", 0.1704, 0.0459, 0.8218], ["O", 0.1612, 0.5865, 0.7374], ["Sr", 0.5999, 0.2945, 0.6582], ["O", 0.4799, 0.5702, 0.7737], ["O", 0.4491, 0.5671, 0.8613], ["O", 0.3092, 0.5791, 0.6269], ["O", 0.0904, 0.0168, 0.7841], ["O", 0.8514, 0.0802, 0.705], ["O", 0.8365, 0.1683, 0.577], ["Mg", 0.6766, 0.1734, 0.5928], ["Sr", 0.7275, 0.7885, 0.7022], ["Sr", 0.7003, 0.0203, 0.9378], ["Sr", 0.2889, 0.1751, 0.8811], ["Sr", 0.4649, 0.2707, 0.7227], ["O", 0.7942, 0.8723, 0.7607], ["O", 0.4247, 0.3446, 0.915]]}, "structure_after_r2scan": {"lattice_angstrom": [[9.228, 5.328, 0.0], [-9.228, 5.328, 0.0], [0.0, 0.0, 50.264]], "sites_fractional": [["Si", 0.9984, 0.4983, 0.5464], ["Si", 0.1659, 0.837, 0.545], ["Si", 0.9989, 0.9991, 0.5461], ["Si", 0.1641, 0.3317, 0.5448], ["Si", 0.3339, 0.6707, 0.5439], ["Si", 0.3346, 0.1691, 0.5452], ["Si", 0.4997, 0.5046, 0.5444], ["Si", 0.6677, 0.8343, 0.5462], ["Si", 0.4955, 0.9967, 0.5452], ["Si", 0.6666, 0.3339, 0.5442], ["Si", 0.8316, 0.6645, 0.5459], ["Si", 0.833, 0.1665, 0.5446], ["C", 0.1645, 0.6676, 0.5332], ["C", 0.3331, 0.002, 0.5326], ["C", 0.1659, 0.1657, 0.5331], ["C", 0.3307, 0.5003, 0.5326], ["C", 0.5016, 0.8346, 0.5325], ["C", 0.5006, 0.3364, 0.5326], ["C", 0.6672, 0.6684, 0.5329], ["C", 0.8337, 0.0002, 0.5331], ["C", 0.6648, 0.1654, 0.5329], ["C", 0.8336, 0.4996, 0.5329], ["C", 0.9974, 0.8331, 0.5332], ["C", 0.9993, 0.3335, 0.5327], ["Si", 0.1657, 0.6665, 0.4954], ["Si", 0.3333, 0.0004, 0.4951], ["Si", 0.1662, 0.166, 0.4953], ["Si", 0.3326, 0.4998, 0.495], ["Si", 0.5007, 0.8338, 0.4951], ["Si", 0.5001, 0.3339, 0.495], ["Si", 0.667, 0.6672, 0.4953], ["Si", 0.8334, 0.9996, 0.4954], ["Si", 0.6662, 0.1661, 0.4952], ["Si", 0.8336, 0.5001, 0.4953], ["Si", 0.9992, 0.8334, 0.4955], ["Si", 0.9999, 0.3336, 0.4952], ["C", 0.1667, 0.5, 0.4827], ["C", 0.3333, 0.8333, 0.4827], ["C", 0.1667, 1.0, 0.4827], ["C", 0.3333, 0.3333, 0.4827], ["C", 0.5, 0.6667, 0.4827], ["C", 0.5, 0.1667, 0.4827], ["C", 0.6667, 0.5, 0.4827], ["C", 0.8333, 0.8333, 0.4827], ["C", 0.6667, 1.0, 0.4827], ["C", 0.8333, 0.3333, 0.4827], ["C", 0.0, 0.6667, 0.4827], ["C", 0.0, 0.1667, 0.4827], ["Si", 0.1667, 0.5, 0.445], ["Si", 0.3333, 0.8333, 0.445], ["Si", 0.1667, 1.0, 0.445], ["Si", 0.3333, 0.3333, 0.445], ["Si", 0.5, 0.6667, 0.445], ["Si", 0.5, 0.1667, 0.445], ["Si", 0.6667, 0.5, 0.445], ["Si", 0.8333, 0.8333, 0.445], ["Si", 0.6667, 1.0, 0.445], ["Si", 0.8333, 0.3333, 0.445], ["Si", 0.0, 0.6667, 0.445], ["Si", 0.0, 0.1667, 0.445], ["C", 0.1667, 0.6667, 0.4325], ["C", 0.3333, 0.0, 0.4325], ["C", 0.1667, 0.1667, 0.4325], ["C", 0.3333, 0.5, 0.4325], ["C", 0.5, 0.8333, 0.4325], ["C", 0.5, 0.3333, 0.4325], ["C", 0.6667, 0.6667, 0.4325], ["C", 0.8333, 0.0, 0.4325], ["C", 0.6667, 0.1667, 0.4325], ["C", 0.8333, 0.5, 0.4325], ["C", 0.0, 0.8333, 0.4325], ["C", 0.0, 0.3333, 0.4325], ["Si", 0.1667, 0.6667, 0.3949], ["Si", 0.3333, 0.0, 0.3949], ["Si", 0.1667, 0.1667, 0.3949], ["Si", 0.3333, 0.5, 0.3949], ["Si", 0.5, 0.8333, 0.3949], ["Si", 0.5, 0.3333, 0.3949], ["Si", 0.6667, 0.6667, 0.3949], ["Si", 0.8333, 0.0, 0.3949], ["Si", 0.6667, 0.1667, 0.3949], ["Si", 0.8333, 0.5, 0.3949], ["Si", 0.0, 0.8333, 0.3949], ["Si", 0.0, 0.3333, 0.3949], ["C", 1.0, 0.5, 0.3825], ["C", 0.1667, 0.8333, 0.3825], ["C", 0.0, 0.0, 0.3825], ["C", 0.1667, 0.3333, 0.3825], ["C", 0.3333, 0.6667, 0.3825], ["C", 0.3333, 0.1667, 0.3825], ["C", 0.5, 0.5, 0.3825], ["C", 0.6667, 0.8333, 0.3825], ["C", 0.5, 1.0, 0.3825], ["C", 0.6667, 0.3333, 0.3825], ["C", 0.8333, 0.6667, 0.3825], ["C", 0.8333, 0.1667, 0.3825], ["Si", 1.0, 0.5, 0.3448], ["Si", 0.1667, 0.8333, 0.3448], ["Si", 0.0, 0.0, 0.3448], ["Si", 0.1667, 0.3333, 0.3448], ["Si", 0.3333, 0.6667, 0.3448], ["Si", 0.3333, 0.1667, 0.3448], ["Si", 0.5, 0.5, 0.3448], ["Si", 0.6667, 0.8333, 0.3448], ["Si", 0.5, 1.0, 0.3448], ["Si", 0.6667, 0.3333, 0.3448], ["Si", 0.8333, 0.6667, 0.3448], ["Si", 0.8333, 0.1667, 0.3448], ["C", 0.1667, 0.6667, 0.3323], ["C", 0.3333, 0.0, 0.3323], ["C", 0.1667, 0.1667, 0.3323], ["C", 0.3333, 0.5, 0.3323], ["C", 0.5, 0.8333, 0.3323], ["C", 0.5, 0.3333, 0.3323], ["C", 0.6667, 0.6667, 0.3323], ["C", 0.8333, 0.0, 0.3323], ["C", 0.6667, 0.1667, 0.3323], ["C", 0.8333, 0.5, 0.3323], ["C", 0.0, 0.8333, 0.3323], ["C", 0.0, 0.3333, 0.3323], ["H", 0.1667, 0.6667, 0.311], ["H", 0.3333, 0.0, 0.311], ["H", 0.1667, 0.1667, 0.311], ["H", 0.3333, 0.5, 0.311], ["H", 0.5, 0.8333, 0.311], ["H", 0.5, 0.3333, 0.311], ["H", 0.6667, 0.6667, 0.311], ["H", 0.8333, 0.0, 0.311], ["H", 0.6667, 0.1667, 0.311], ["H", 0.8333, 0.5, 0.311], ["H", 0.0, 0.8333, 0.311], ["H", 0.0, 0.3333, 0.311], ["Si", 0.0024, 0.5023, 0.9993], ["Si", 0.165, 0.8318, 0.0007], ["Si", 0.9994, 0.0003, 0.9999], ["Si", 0.1712, 0.3345, 0.9997], ["Si", 0.3299, 0.6646, 0.0015], ["Si", 0.3323, 0.163, 0.001], ["Si", 0.5027, 0.5003, 0.0013], ["Si", 0.6648, 0.8315, 0.0009], ["Si", 0.4981, 0.9963, 0.9988], ["Si", 0.6622, 0.327, 0.9985], ["Si", 0.8342, 0.669, 0.0002], ["Si", 0.8382, 0.1723, 0.9985], ["C", 0.165, 0.6665, 0.0132], ["C", 0.3341, 0.9985, 0.0126], ["C", 0.1662, 0.1656, 0.0124], ["C", 0.3349, 0.4995, 0.0132], ["C", 0.4995, 0.8325, 0.0126], ["C", 0.4992, 0.3311, 0.0124], ["C", 0.6678, 0.6674, 0.0131], ["C", 0.8328, 0.0012, 0.0114], ["C", 0.6671, 0.1643, 0.0114], ["C", 0.8312, 0.498, 0.011], ["C", 0.9996, 0.8344, 0.0129], ["C", 0.0037, 0.3355, 0.0118], ["Si", 0.1659, 0.6664, 0.0503], ["Si", 0.3338, 0.9997, 0.05], ["Si", 0.1663, 0.1663, 0.05], ["Si", 0.3332, 0.4995, 0.0503], ["Si", 0.5001, 0.8336, 0.0501], ["Si", 0.4999, 0.3327, 0.0501], ["Si", 0.6668, 0.6668, 0.0504], ["Si", 0.8331, 0.0004, 0.0497], ["Si", 0.6667, 0.1661, 0.0494], ["Si", 0.8328, 0.4993, 0.0494], ["Si", 0.9999, 0.8335, 0.0502], ["Si", 0.0007, 0.3338, 0.0496], ["C", 0.1667, 0.5, 0.0625], ["C", 0.3333, 0.8333, 0.0625], ["C", 0.1667, 1.0, 0.0625], ["C", 0.3333, 0.3333, 0.0625], ["C", 0.5, 0.6667, 0.0625], ["C", 0.5, 0.1667, 0.0625], ["C", 0.6667, 0.5, 0.0625], ["C", 0.8333, 0.8333, 0.0625], ["C", 0.6667, 1.0, 0.0625], ["C", 0.8333, 0.3333, 0.0625], ["C", 0.0, 0.6667, 0.0625], ["C", 0.0, 0.1667, 0.0625], ["Si", 0.1667, 0.5, 0.1002], ["Si", 0.3333, 0.8333, 0.1002], ["Si", 0.1667, 1.0, 0.1002], ["Si", 0.3333, 0.3333, 0.1002], ["Si", 0.5, 0.6667, 0.1002], ["Si", 0.5, 0.1667, 0.1002], ["Si", 0.6667, 0.5, 0.1002], ["Si", 0.8333, 0.8333, 0.1002], ["Si", 0.6667, 1.0, 0.1002], ["Si", 0.8333, 0.3333, 0.1002], ["Si", 0.0, 0.6667, 0.1002], ["Si", 0.0, 0.1667, 0.1002], ["C", 0.1667, 0.6667, 0.1127], ["C", 0.3333, 0.0, 0.1127], ["C", 0.1667, 0.1667, 0.1127], ["C", 0.3333, 0.5, 0.1127], ["C", 0.5, 0.8333, 0.1127], ["C", 0.5, 0.3333, 0.1127], ["C", 0.6667, 0.6667, 0.1127], ["C", 0.8333, 0.0, 0.1127], ["C", 0.6667, 0.1667, 0.1127], ["C", 0.8333, 0.5, 0.1127], ["C", 0.0, 0.8333, 0.1127], ["C", 0.0, 0.3333, 0.1127], ["Si", 0.1667, 0.6667, 0.1503], ["Si", 0.3333, 0.0, 0.1503], ["Si", 0.1667, 0.1667, 0.1503], ["Si", 0.3333, 0.5, 0.1503], ["Si", 0.5, 0.8333, 0.1503], ["Si", 0.5, 0.3333, 0.1503], ["Si", 0.6667, 0.6667, 0.1503], ["Si", 0.8333, 0.0, 0.1503], ["Si", 0.6667, 0.1667, 0.1503], ["Si", 0.8333, 0.5, 0.1503], ["Si", 0.0, 0.8333, 0.1503], ["Si", 0.0, 0.3333, 0.1503], ["C", 1.0, 0.5, 0.1627], ["C", 0.1667, 0.8333, 0.1627], ["C", 0.0, 0.0, 0.1627], ["C", 0.1667, 0.3333, 0.1627], ["C", 0.3333, 0.6667, 0.1627], ["C", 0.3333, 0.1667, 0.1627], ["C", 0.5, 0.5, 0.1627], ["C", 0.6667, 0.8333, 0.1627], ["C", 0.5, 1.0, 0.1627], ["C", 0.6667, 0.3333, 0.1627], ["C", 0.8333, 0.6667, 0.1627], ["C", 0.8333, 0.1667, 0.1627], ["Si", 1.0, 0.5, 0.2004], ["Si", 0.1667, 0.8333, 0.2004], ["Si", 0.0, 0.0, 0.2004], ["Si", 0.1667, 0.3333, 0.2004], ["Si", 0.3333, 0.6667, 0.2004], ["Si", 0.3333, 0.1667, 0.2004], ["Si", 0.5, 0.5, 0.2004], ["Si", 0.6667, 0.8333, 0.2004], ["Si", 0.5, 1.0, 0.2004], ["Si", 0.6667, 0.3333, 0.2004], ["Si", 0.8333, 0.6667, 0.2004], ["Si", 0.8333, 0.1667, 0.2004], ["C", 0.1667, 0.6667, 0.2129], ["C", 0.3333, 0.0, 0.2129], ["C", 0.1667, 0.1667, 0.2129], ["C", 0.3333, 0.5, 0.2129], ["C", 0.5, 0.8333, 0.2129], ["C", 0.5, 0.3333, 0.2129], ["C", 0.6667, 0.6667, 0.2129], ["C", 0.8333, 0.0, 0.2129], ["C", 0.6667, 0.1667, 0.2129], ["C", 0.8333, 0.5, 0.2129], ["C", 0.0, 0.8333, 0.2129], ["C", 0.0, 0.3333, 0.2129], ["H", 0.1667, 0.6667, 0.2342], ["H", 0.3333, 0.0, 0.2342], ["H", 0.1667, 0.1667, 0.2342], ["H", 0.3333, 0.5, 0.2342], ["H", 0.5, 0.8333, 0.2342], ["H", 0.5, 0.3333, 0.2342], ["H", 0.6667, 0.6667, 0.2342], ["H", 0.8333, 0.0, 0.2342], ["H", 0.6667, 0.1667, 0.2342], ["H", 0.8333, 0.5, 0.2342], ["H", 0.0, 0.8333, 0.2342], ["H", 0.0, 0.3333, 0.2342], ["Mg", 0.9929, 0.172, 0.595], ["Sr", 0.9855, 0.3351, 0.7154], ["Sr", 0.1789, 0.6661, 0.7977], ["O", 0.8882, 0.4399, 0.6776], ["Mg", 0.2421, 0.9715, 0.7727], ["O", 0.5012, 0.0859, 0.6974], ["Sr", 0.2475, 0.3277, 0.7883], ["Mg", 0.244, 0.3904, 0.8485], ["Mg", 0.9988, 0.6557, 0.6723], ["Sr", 0.3394, 0.4795, 0.7257], ["O", 0.9975, 0.9971, 0.9667], ["O", 0.2045, 0.3823, 0.6838], ["Sr", 0.8253, 0.8091, 0.6097], ["O", 0.6739, 0.162, 0.8064], ["O", 0.6946, 0.9201, 0.8444], ["O", 0.0093, 0.5793, 0.9094], ["Sr", 0.0824, 0.4122, 0.6482], ["O", 0.5239, 0.8484, 0.7873], ["O", 0.2964, 0.935, 0.8095], ["O", 0.3271, 0.6603, 0.9695], ["O", 0.0552, 0.95, 0.8562], ["O", 0.6728, 0.8355, 0.5788], ["O", 0.3451, 0.1826, 0.5778], ["O", 0.212, 0.9683, 0.9147], ["Sr", 0.1332, 0.138, 0.6717], ["O", 0.1437, 0.7953, 0.7509], ["Mg", 0.9168, 0.7818, 0.7807], ["O", 0.4485, 0.1042, 0.7619], ["Sr", 0.6833, 0.3644, 0.7811], ["O", 0.1495, 0.2657, 0.7443], ["O", 0.9949, 0.4942, 0.5792], ["O", 0.569, 0.4637, 0.6999], ["O", 0.1885, 0.3358, 0.967], ["Sr", 0.6113, 0.0257, 0.7302], ["Mg", 0.0892, 0.8257, 0.716], ["O", 0.0008, 0.7117, 0.6358], ["Mg", 0.9797, 0.5744, 0.7505], ["O", 0.1508, 0.2968, 0.8834], ["Sr", 0.1962, 0.0194, 0.6082], ["O", 0.161, 0.8357, 0.9685], ["Sr", 0.5792, 0.0598, 0.8516], ["Mg", 0.2744, 0.7277, 0.7262], ["O", 0.3056, 0.0863, 0.6529], ["Mg", 0.3532, 0.4573, 0.898], ["O", 0.5739, 0.4224, 0.6281], ["O", 0.8969, 0.6942, 0.7045], ["O", 0.9972, 0.1551, 0.6343], ["Mg", 0.3216, 0.501, 0.5915], ["O", 0.6605, 0.821, 0.9671], ["O", 0.8219, 0.8653, 0.9108], ["Mg", 0.3089, 0.9696, 0.6818], ["Mg", 0.3557, 0.3359, 0.952], ["Mg", 0.1601, 0.9923, 0.9511], ["O", 0.4955, 0.9936, 0.5779], ["Mg", 0.5641, 0.73, 0.7621], ["Sr", 0.5139, 0.8358, 0.6091], ["Sr", 0.9952, 0.0286, 0.7394], ["O", 0.3394, 0.6738, 0.5765], ["O", 0.6584, 0.1332, 0.6294], ["O", 0.8531, 0.1861, 0.9657], ["O", 0.827, 0.6557, 0.5783], ["O", 0.2364, 0.5026, 0.8176], ["Mg", 0.4805, 0.6521, 0.9534], ["O", 0.8006, 0.3959, 0.7378], ["Mg", 0.4886, 0.0103, 0.7923], ["Sr", 0.9221, 0.0528, 0.8749], ["O", 0.1843, 0.027, 0.7092], ["Sr", 0.4997, 0.6492, 0.8202], ["O", 0.9996, 0.0054, 0.5795], ["Sr", 0.8185, 0.5037, 0.9416], ["O", 0.8338, 0.6824, 0.9677], ["O", 0.3257, 0.158, 0.9677], ["O", 0.2603, 0.2289, 0.8311], ["Sr", 0.1639, 0.6819, 0.6043], ["O", 0.4067, 0.6322, 0.9179], ["O", 0.9133, 0.6, 0.7857], ["O", 0.4792, 0.7554, 0.7275], ["O", 0.6639, 0.7935, 0.6529], ["O", 0.1607, 0.3295, 0.578], ["O", 0.0086, 0.5097, 0.9668], ["Sr", 0.0013, 0.7809, 0.8921], ["Sr", 0.766, 0.0503, 0.6591], ["Sr", 0.8196, 0.4942, 0.6103], ["O", 0.5065, 0.5034, 0.9685], ["Sr", 0.7803, 0.0055, 0.8014], ["O", 0.6465, 0.3117, 0.9661], ["Mg", 0.7655, 0.4795, 0.7051], ["O", 0.1693, 0.8496, 0.5772], ["O", 0.6001, 0.0358, 0.8962], ["Sr", 0.4804, 0.1466, 0.9338], ["Sr", 0.2319, 0.733, 0.9353], ["O", 0.6599, 0.3263, 0.5774], ["O", 0.4931, 0.9878, 0.966], ["Sr", 0.5858, 0.775, 0.8872], ["O", 0.1953, 0.765, 0.6926], ["Mg", 0.8335, 0.8377, 0.9498], ["Mg", 0.5059, 0.3519, 0.5926], ["Sr", 0.0432, 0.3646, 0.9369], ["Sr", 0.4713, 0.5303, 0.6546], ["O", 0.4901, 0.5047, 0.5771], ["Mg", 0.1656, 0.0198, 0.8234], ["O", 0.1443, 0.5443, 0.7428], ["Sr", 0.569, 0.246, 0.6571], ["O", 0.4789, 0.5256, 0.7732], ["O", 0.4369, 0.5431, 0.8629], ["O", 0.3062, 0.5661, 0.6272], ["O", 0.0747, 0.985, 0.7866], ["O", 0.8321, 0.0518, 0.7075], ["O", 0.8328, 0.1678, 0.5773], ["Mg", 0.6629, 0.158, 0.5917], ["Sr", 0.7052, 0.756, 0.7002], ["Sr", 0.684, 0.0105, 0.9398], ["Sr", 0.274, 0.1533, 0.8806], ["Sr", 0.4211, 0.2207, 0.7233], ["O", 0.7784, 0.8318, 0.7653], ["O", 0.4055, 0.3241, 0.9152]]}, "definitions": "The barrier for holes is the channel's valence edge less the insulator's, and that for electrons is the insulator's conduction edge less the channel's. By our own rule, the glass's valence edge passes over one filled level for every 20 anions, which in oxides usually puts it 0.2 to 0.7 eV under the highest, and with nitrogen can put it further. Its conduction edge passes over up to as many empty levels that are spread over fewer than ten atoms.", "run_times": ["r²SCAN and HSE06 on the channel's crystal (8 atoms): 8 s on 16 vCPUs (Intel Xeon).", "melt, quench and vibrations of the glass with PET-MAD, 6 runs (110 atoms): 2,054 to 2,183 s each on 4 vCPUs (AMD EPYC).", "r²SCAN relaxation of the glass in the DFT code, 6 runs (110 atoms): 175 to 475 s each on 16 vCPUs (Intel Xeon).", "levels of the glass in the DFT code, once with HSE06 and twice with dielectric-dependent PBE0, 6 runs (110 atoms): 543 to 768 s each on 16 vCPUs (Intel Xeon).", "melt and quench of the insulator on the channel with PET-MAD, 10 runs (284 atoms): 494 to 1,545 s each on 16 vCPUs (AMD EPYC, Intel Xeon).", "r²SCAN relaxation of the stack in the DFT code, 10 runs (380 atoms): 333 to 2,062 s each on 16 vCPUs (Intel Xeon)."]}